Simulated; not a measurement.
{"formula": "Ca2Rh3As2", "space_group": "C2/m", "property": "relaxed structure and formation energy", "method": {"name": "r²SCAN", "program": "dft", "known_error": "On compounds other than oxides and halides in our tests, it missed measured formation enthalpies by 0.06 eV per atom and volumes by 1.6% on average. Its competing phases and elements may have used any of our builds. Put on one zero, their energies agreed within 0.13 meV per atom in nine of ten, but about one magnetic run in fifty ended in another state."}, "notes": ["A learned potential took the relaxation's first steps, and DFT finished it. No distortion of lower symmetry was looked for, except any that an order of spins or orbitals brings, so the crystal may be unstable against one.", "The hull is built from a list of measured and predicted phases of these elements, in the same method. Most of those were relaxed by a learned potential and then loosely by DFT, which in a few left the potential's cell as it was.", "In our tests the cohesive energies of 22 transition metals missed by 0.4 eV per atom on average, and a compound carries its elements' errors in proportion.", "The states at the Fermi level are averaged over about 0.1 eV.", "A label such as Rh1 counts that element's sites, in the structure's order.", "The formation energy is relative to fcc Ca, fcc Rh and black As (not its usual form).", "Our list of phases has no other structure of this formula, so none was compared."], "values": {"formation_energy_eV_per_atom": -0.783, "energy_above_hull_meV_per_atom": 102, "cohesive_energy_eV_per_atom": 4.53, "band_gap_eV": 0.0, "states_at_fermi_level_per_eV_per_atom": 0.59, "unenhanced_sommerfeld_coefficient_mJ_per_K2_per_mol_of_atoms": 1.38, "density_g_per_cm3": 6.88, "volume_Å3_per_atom": 18.58, "magnetic_order": "none", "dimensions_of_bonding": 3, "is_polar": false, "nearest_neighbours_Å": {"Rh–As": 2.43, "Ca–As": 2.94}, "neighbours": {"Ca": "4 As (1 at 2.94, 2 at 3.02 and 1 at 3.16 Å) and 6 Rh (2 at 3.08, 2 at 3.15 and 2 at 3.19 Å)", "Rh1": "4 As at 2.57 Å, 2 Rh at 2.80 Å and 4 Ca at 3.15 Å", "Rh2": "3 As (2 at 2.43 and 1 at 2.53 Å), 3 Rh (1 at 2.80 and 2 at 2.86 Å) and 2 Ca at 3.08 Å", "As": "5 Rh (2 at 2.43, 1 at 2.53 and 2 at 2.57 Å) and 4 Ca (1 at 2.94, 2 at 3.02 and 1 at 3.16 Å)"}, "shortest_distances_of_other_pairs_Å": {"Ca–Ca": 3.61}, "lowest_mixture_of_other_formulas": [{"formula": "Ca5Rh19As12", "space_group": "P-62m", "share_of_atoms": 0.468, "formation_energy_eV_per_atom": -0.804, "structure_is_by_analogy": true}, {"formula": "Ca3Rh2As2", "space_group": "Pbcm", "share_of_atoms": 0.455, "formation_energy_eV_per_atom": -1.043, "structure_is_from": "Alexandria"}, {"formula": "CaRh2", "space_group": "P6_3/mmc", "share_of_atoms": 0.078, "formation_energy_eV_per_atom": -0.448, "structure_is_by_analogy": true}], "energy_above_that_mixture_meV_per_atom": 102}, "structure": {"cell": {"a": 10.588, "b": 3.8, "c": 7.084, "beta": 114.13}, "sites": [["Ca", "4i", 0.3751, 0, 0.2345], ["Rh", "2a", 0, 0, 0], ["Rh", "4i", 0.1396, 0, 0.4324], ["As", "4i", 0.3492, 0, 0.7742]], "relaxed_in": "r²SCAN", "before_relaxation": {"source": "a calculated one from the Alexandria database", "space_group": "C2/m", "cell": {"a": 10.623, "b": 3.829, "c": 7.146, "beta": 114.39}, "sites": [["Ca", "4i", 0.3743, 0, 0.2341], ["Rh", "2a", 0, 0, 0], ["Rh", "4i", 0.1369, 0, 0.4345], ["As", "4i", 0.3495, 0, 0.7743]]}}, "notes_on_the_results": {"notes": ["Through its 4 As, Ca shares edges with 3 Ca and 4 Rh, and corners with 6 Ca (Ca–As–Ca 78 to 141°) and 12 Rh. Through its 4 As, Rh1 shares edges with 6 Ca and 4 Rh, and corners with 4 Ca and 8 Rh (Rh–As–Rh 132 to 141°). Through its 3 As, Rh2 shares edges with 1 Ca and 3 Rh, and corners with 10 Ca and 6 Rh (Rh–As–Rh 103 to 141°).", "No lower state came from starting with parallel or opposed spins."]}, "run_times": {"relaxation_and_ground_state": ["The learned potential PET-MAD, first guess at the structure, which DFT may not use (7 atoms): 13 s on 4 vCPUs (AMD EPYC).", "r²SCAN single point, 8 runs (7 atoms): from 10 s (300 k-points, light settings) to 48 s (240 k-points, spin-polarised, light settings) on 4 vCPUs (Intel Xeon), summing to 3.1 min.", "r²SCAN single point, 4 runs: from 6 s (7 atoms, 756 k-points) to 22 s (14 atoms, 150 k-points, spin-polarised, light settings) on 16 vCPUs, summing to 59 s.", "r²SCAN relaxation (7 atoms, 300 k-points, 6 steps): 10 s on 16 vCPUs (Intel Xeon).", "r²SCAN single point with band energies (7 atoms, 392 k-points, bands at 482 k-points): 12 s on 16 vCPUs (Intel Xeon).", "Together these used 35 vCPU-minutes."]}}